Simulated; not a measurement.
{"step": "(Cp)* + O* → cyclo[CCHCHCHCH]* + OH*", "abbreviations": {"Cp": "cyclopentadienyl, C5H5"}, "face": "Mo(110)", "about": "Part of a network of reactions for the thermal atomic layer deposition of Mo on itself. The slab was cut from the crystal at rev-vdW-DF2's lattice (a = 3.149 Å), and is 6.7 Å thick, with its lowest 50% of atoms held. In rev-vdW-DF2's tests of this slab with Cl, CO and an adatom, a finer k-mesh than the energies' moved an energy of adsorption by up to 0.03 eV (1.5%), a wider cell (where the site was the same) by 0.02 eV (0.8%), and more held layers by 0.02 eV (0.9%), where the percentages are of those energies' mean size. ", "method": "Plane-wave PAW DFT in our DFT code. rev-vdW-DF2 made the structures and vibrations, from starts that learned potentials proposed, and r²SCAN+rVV10, optB88-vdW and RPBE are single points on those structures. optB88-vdW is close kin to rev-vdW-DF2, so their agreement shows little, and RPBE has no dispersion, so it binds large fragments too weakly. A star marks what is adsorbed. Each fragment is alone in its cell on a clean face, where a film that grows is crowded and rough. Energies are electronic, with no zero-point energy unless they say so. The slab is Mo64, with its lowest 32 atoms held, in a cell of 1.12 nm² by 22.5 Å, with a dipole correction. Its k-mesh is 2×2 shifted for structures and 3×3 for energies, which are extrapolated from a Gaussian smearing of 0.2 eV. Each energy had a search for lower electronic states. rev-vdW-DF2's also tested for a magnet, and the other methods have spin only where it found one. Wavenumbers are with the slab held still, so by the reduced mass the stretch of a bond to one of its atoms is too low, by up to about half where that atom is much the lighter. Reactants and products are each at their lowest found, and apart, from runs that aren't among those timed here. Atoms count as bonded within 1.22 times the sum of their covalent radii plus 0.1 Å, and hollows of different stacking aren't told apart.", "search": "The learned potential PET-MAD began 18 scans and 40 guesses with the bonds half made, and refined the lowest, which it also tried at 24 other places. Another learned potential climbed from 32 copies of the lowest tops. DFT tried 4 of the lowest paths, and a lower one may exist. Moves between sites and conformers are taken to be faster than the step. One calculator jumped between all these structures, which is the likely cause of any warning on its trajectory's energy.", "known_errors": ["Against 15 barriers of small molecules on Ru, Rh, Ir and NiAl, derived from measurements (three are those of functionals that match molecular beams, one of them RPBE), the mean absolute error was 0.41 eV (46% of the mean size) in rev-vdW-DF2, 0.50 (55%) in r²SCAN+rVV10, 0.35 (39%) in optB88-vdW and 0.16 (18%) in RPBE. On average rev-vdW-DF2 put the 7 from the gas 0.56 eV (77%) too low, the 5 splittings on the surface 0.29 eV (31%) too low and the 3 recombinations 0.28 eV (22%) too high. In rev-vdW-DF2, 29 differences between them of over 0.2 eV (0.87 on average) were 58% off, and 86% had the right sign. So rev-vdW-DF2 missed our pass mark (0.2 eV and 25%, with differences under 50% off and 85% right in sign). RPBE met it. Trends between faces are barely tested. No measured case had a halogen, a precursor or a large ligand, or was on Mo or a silicide.", "A random 162 steps were searched again on PET-MAD alone, about three times as hard and from another seed. In rev-vdW-DF2 its top was over 0.1 eV lower (about 14% of a typical barrier) in 24, and that much higher in 11. Only 10 of the lower ones were converged saddles that lead to the products, and those were at most 0.5 eV lower.", "As a test of the program alone, VASP made r²SCAN+rVV10 single points on the same structures for 1099 steps of smaller fragments without spin. Its barriers differed from our DFT code's by a mean 0.004 eV (0.6% of their mean size), and by at most 0.03."], "outcome": "The top is a saddle that was converged on DFT's forces, with a negative curvature along its mode. DFT relaxations from its two sides gave the structures before and after it. Those could stop at 0.05 eV/Å, so either may be a shelf and no true minimum.", "top_above_the_reactants_eV": {"rev-vdW-DF2": 1.51, "r²SCAN+rVV10": 1.51, "optB88-vdW": 1.55, "RPBE": 1.5, "range": "0.05 eV, 3% of their mean size (0.04 eV without RPBE)"}, "reaction_energy_eV": {"rev-vdW-DF2": 0.81, "r²SCAN+rVV10": 0.76, "optB88-vdW": 0.82, "RPBE": 0.83, "range": "0.07 eV, 9% of their mean size (0.06 eV without RPBE)", "signs": "agree"}, "rates": {"about": "By transition-state theory, at kT/h over the highest in free energy of the top and the two sides, with no tunnelling, diffusion or count of equivalent paths. Where two fragments meet, a constant is per site, and is to be multiplied by both coverages. The adsorbate's atoms vibrate harmonically on a rigid slab, with imaginary modes and those under 50 cm⁻¹ raised to that, which understates the entropy of what is loosely bound.", "°C": [200, 300, 400], "forward": {"rev-vdW-DF2_zero_point_change_to_the_top_eV": -0.1, "rev-vdW-DF2_prefactor_over_the_top_at_300_°C_per_s": "7.3e+12", "log10_rate_constant_per_s": {"rev-vdW-DF2": [-2.2, 0.4, 2.3], "r²SCAN+rVV10": [-2.2, 0.4, 2.3], "optB88-vdW": [-2.6, 0.1, 2.0], "RPBE": [-2.1, 0.5, 2.4], "range": [0.5, 0.4, 0.4], "range_without_RPBE": [0.4, 0.3, 0.3]}}, "backward": {"rev-vdW-DF2_zero_point_change_to_the_top_eV": -0.11, "rev-vdW-DF2_prefactor_over_the_top_at_300_°C_per_s": "6.0e+12", "log10_rate_constant_per_s": {"rev-vdW-DF2": [6.4, 7.5, 8.3], "r²SCAN+rVV10": [5.8, 7.0, 7.9], "optB88-vdW": [6.1, 7.3, 8.1], "RPBE": [6.8, 7.8, 8.6], "range": [1.0, 0.8, 0.7], "range_without_RPBE": [0.6, 0.5, 0.4]}}}, "in_rev-vdW-DF2": {"apart": {"(Cp)*": "C to 2 Mo (×4); C to 1 Mo", "O*": "O to 3 Mo", "cyclo[CCHCHCHCH]*": "C to 2 Mo (×3); C to 1 Mo (×2)", "OH*": "O to 3 Mo"}, "along_the_path": {"before": {"eV_against_the_top_on_the_structures_mesh": -1.35, "parting_C3–H4_Å": 1.09, "forming_H4–O11_Å": 2.9, "bonded": "C to 2 Mo (×3); C to 1 Mo (×2); O to 3 Mo"}, "top": {"eV_against_the_top_on_the_structures_mesh": 0.0, "parting_C3–H4_Å": 1.58, "forming_H4–O11_Å": 1.16, "bonded": "C to 2 Mo (×2); H to 1 Mo; C to 1 Mo (×3); O to 3 Mo"}, "after": {"eV_against_the_top_on_the_structures_mesh": -0.27, "parting_C3–H4_Å": 2.77, "forming_H4–O11_Å": 0.97, "bonded": "C to 2 Mo (×2); C to 1 Mo (×3); O to 3 Mo"}}, "at_the_top": {"bonds_to_the_slab_Å": {"C1–Mo(s)": [2.24, 2.57], "C3–Mo(s)": [2.27, 2.3], "H4–Mo(s)": [2.09], "C5–Mo(s)": [2.37], "C7–Mo(s)": [2.4], "C9–Mo(s)": [2.35], "O11–Mo(s)": [2.15, 2.17, 2.18]}, "own_bonds_Å": {"C1–C3": 1.47, "C3–C5": 1.44, "C5–C7": 1.43, "C1–C9": 1.45, "C7–C9": 1.43, "H4–O11": 1.16}, "bader_charge_e": -1.59, "bader_charges_e": {"C1": -0.25, "C3": -0.43, "C5": -0.17, "C7": -0.14, "C9": -0.14, "O11": -1.15}, "work_function_eV": {"clean": 4.84, "with_it": 4.23}, "d_band_centre_of_the_bonded_atoms_when_clean_eV": -0.21, "largest_move_of_a_slab_atom_Å": 0.35, "wavenumbers_cm-1": "1083i 76 157 170 279 295 342 352 424 444 564 599 774 786 798 816 857 881 943 986 1031 1052 1079 1154 1235 1280 1340 1360 1498 2808 3004 3104 3116", "structure_Å": "C1 0.00 0.00 2.12; H2 -1.11 -0.08 2.24; C3 0.73 1.26 1.98; H4 -0.18 2.55 1.97; C5 2.10 0.95 2.29; H6 2.91 1.68 2.42; C7 2.23 -0.45 2.58; H8 3.14 -0.97 2.87; C9 0.93 -1.04 2.50; H10 0.68 -2.06 2.78; O11 -0.89 3.29 1.43; Mo(s) -1.42 -0.17 -0.01; Mo(s) 1.36 -0.18 0.35; Mo(s) 0.48 2.38 -0.01; Mo(s) -2.32 2.45 0.07; Mo(s) -0.46 4.95 0.11"}}, "run_times": ["a search for a fragment's poses with the learned potential PET-MAD (74 atoms): 273 s on 16 vCPUs (AMD EPYC).", "a search for a step's saddles with the learned potential PET-MAD (75 atoms): 752 s on 16 vCPUs (AMD EPYC).", "rev-vdW-DF2 search for a saddle and its ends in our DFT code, with the learned potential PET-MAD choosing the steps, 2 runs (75 atoms): 512 to 875 s each on 16 vCPUs (AMD EPYC).", "rev-vdW-DF2 relaxation of a slab in our DFT code (64 atoms): 29 s on 16 vCPUs (AMD EPYC).", "rev-vdW-DF2 single point on a slab in our DFT code, with a search for lower electronic states, 3 runs (64 to 75 atoms): 19 to 351 s each on 16 vCPUs (AMD EPYC).", "r²SCAN+rVV10 single point on a slab in our DFT code, with a search for lower electronic states, 2 runs (64 to 75 atoms): 123 to 201 s each on 16 vCPUs (AMD EPYC, Intel Xeon).", "optB88-vdW single point on a slab in our DFT code, with a search for lower electronic states, 2 runs (64 to 75 atoms): 37 to 60 s each on 16 vCPUs (AMD EPYC).", "RPBE single point on a slab in our DFT code, with a search for lower electronic states, 2 runs (64 to 75 atoms): 32 to 51 s each on 16 vCPUs (AMD EPYC).", "searches for saddles and their ends with a learned potential, and not DFT (75 atoms): 19 s on one shared H100.", "rev-vdW-DF2 force constants of an adsorbate by finite differences in our DFT code, 2 runs (75 atoms): 495 to 599 s each on 16 vCPUs (AMD EPYC)."]}